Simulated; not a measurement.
{"formula": "Ba2CePaP4", "space_group": "P2/m", "property": "Bader charges", "method": {"name": "r²SCAN+rVV10, with Bader's analysis of the density", "program": "our DFT code", "known_error": "In our tests on over 100 crystals, our DFT code's and VASP's mean charges of an element differed by 0.01 e in the median, and by about 0.3 e at most, in perchlorates, where our DFT code's match a calculation with all the electrons."}, "notes": ["A Bader charge is not an oxidation state: in a salt it's usually smaller, and in an alloy it also counts how the atoms share the space.", "Our own script averages the atoms' charges, and gives any maximum of the density on a bond between two like atoms of a non-metal or metalloid to those atoms.", "Electrons between the atoms, as in an electride, count as an atom's unless the density has a maximum there.", "The values leave out spin–orbit coupling.", "The remaining notes are on the crystal's structure and ground state.", "Few compounds of Pa have been made, so a missing competing phase is likelier than usual.", "r²SCAN leaves the 4f electron of trivalent Ce at the Fermi level, which can make an insulator a metal. A partly filled 4f shell has several states in r²SCAN, and a calculation can end in one that is up to 0.1 eV per atom above the lowest.", "DFT can miss strong correlation in the 5f bands of protactinium, so the real states at the Fermi level may be quite different.", "r²SCAN+rVV10 can give a metal moments that are too large, or that the real one lacks, and can choose the wrong order."], "caution": "The crystal's structure or ground state is in some doubt; see the notes after the results.", "structure": {"cell": {"a": 7.363, "b": 4.26, "c": 7.687, "beta": 108.6}, "sites": [["Ba", "1a", 0, 0, 0], ["Ba", "1e", 0.5, 0.5, 0], ["Ce", "1f", 0, 0.5, 0.5], ["Pa", "1g", 0.5, 0, 0.5], ["P", "2m", 0.252, 0, 0.706], ["P", "2n", 0.2789, 0.5, 0.2978]], "relaxed_in": "r²SCAN+rVV10", "starting_structure": "a calculated one from the Alexandria database"}, "values": {"mean_charges_e": {"Ba": 1.31, "Ce": 1.7, "Pa": 2.01, "P": -1.58}, "mean_basin_volumes_Å3": {"Ba": 27.9, "Ce": 21.2, "Pa": 21.2, "P": 32.6}}, "ground_state": {"method": "r²SCAN+rVV10", "program": "our DFT code", "energy_above_hull_meV_per_atom": 1, "magnetic_order": "ferromagnetic", "kind_of_order_is_decided_in_this_method": false}, "notes_on_the_results": {"notes": ["The remaining notes are on the crystal's structure and ground state.", "The magnetic order is undecided, since the lowest states are too close to rank with confidence."]}, "run_times": {"this_property": ["Our DFT code, r²SCAN+rVV10 single point with Bader charges (8 atoms, 432 k-points, spin-polarised): 1.9 min on 16 vCPUs (Intel Xeon)."]}}